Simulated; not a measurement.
{"formula": "K2Mg(CO3)2·4H2O", "space_group": "P2_1/c", "property": "orbital make-up of the electronic states", "method": {"name": "r²SCAN+rVV10, with Löwdin's projections of the states", "program": "our DFT code", "known_error": "In our tests on 61 crystals, our DFT code and VASP agreed within 0.05 eV on a centre and 1 point on a share nine times in ten, but another choice of orbitals often changes a share by 10 to 60% of itself, and typically moves a centre by 0.1 eV, or by 0.3 for an early metal's d and 0.7 for a metal's p."}, "notes": ["Our DFT code projects the states on free atoms' orbitals, made orthogonal by Löwdin's method, and our own script averages over energy, so counts and shares are approximate.", "A shell's centre is the mean energy of the middle 80% of its filled states, over all its element's atoms, and its marks are the means around their 10% and 90% points. Its count includes its share of the bonds, so a formally empty shell has one too.", "What a shell has below the lowest energy that is counted, as in the 2s bands of N, O and F, is left out, so its count can be short.", "Energies are from the valence-band top, and states are counted down to −12 eV, or −17 for K 3p. A shell may have gaps between its marks, so its centre is a mean and needn't be a level. Weight in a distant band can pull a mark far out, and the centre too.", "The shares of the highest filled and the lowest empty state are means over any states that are degenerate with them. Those within 0.3 eV can differ, since a flatter band nearby can outweigh that state.", "The remaining notes are on the crystal's structure and ground state.", "The gap in r²SCAN+rVV10 is typically 20 to 30% too narrow, by our tests."], "caution": "Some of these results are doubtful; see the notes after them.", "values": {"filled_shells": {"K 3p": {"electrons_per_atom": 6.0, "centre_eV": -11.42, "lower_mark_eV": -11.5, "upper_mark_eV": -11.4}, "H 1s": {"electrons_per_atom": 0.4, "centre_eV": -7.13, "lower_mark_eV": -8.4, "upper_mark_eV": -4.2}, "C 2p": {"electrons_per_atom": 1.4, "centre_eV": -5.51, "lower_mark_eV": -6.7, "upper_mark_eV": -4.6}, "O 2p": {"electrons_per_atom": 5.0, "centre_eV": -3.27, "lower_mark_eV": -7.4, "upper_mark_eV": -0.7}}, "shares_within_0.3_eV_of_the_valence_band_top_percent": {"O 2p": 98, "H 1s": 1, "the rest": 1}, "shares_within_0.3_eV_of_the_conduction_band_bottom_percent": {"H 1s": 11, "O 2p": 2, "C 2p": 1, "the rest": 86}, "shares_of_the_highest_filled_state_percent": {"O 2p": 99, "the rest": 1}, "shares_of_the_lowest_empty_state_percent": {"H 1s": 11, "O 2p": 1, "the rest": 89}}, "structure": {"cell": {"a": 6.707, "b": 6.178, "c": 12.005, "beta": 113.11}, "sites": [["K", "4e", 0.2284, 0.1359, 0.318], ["Mg", "2a", 0, 0, 0], ["H", "4e", 0.1958, 0.6528, 0.3601], ["H", "4e", 0.2112, 0.7015, 0.9757], ["H", "4e", 0.3125, 0.1836, 0.5772], ["H", "4e", 0.4313, 0.0942, 0.1126], ["C", "4e", 0.2581, 0.6416, 0.174], ["O", "4e", 0.109, 0.7168, 0.4032], ["O", "4e", 0.1227, 0.7005, 0.6472], ["O", "4e", 0.2975, 0.1605, 0.0545], ["O", "4e", 0.3137, 0.5456, 0.2768], ["O", "4e", 0.3384, 0.5772, 0.0977]], "relaxed_in": "r²SCAN+rVV10", "starting_structure": "a calculated one from the Materials Project"}, "ground_state": {"method": "r²SCAN+rVV10", "program": "our DFT code", "energy_above_hull_meV_per_atom": 0, "magnetic_order": "none"}, "notes_on_the_results": {"notes": ["The highest energy at which K 3p holds most of the states is −11.31 eV, and the next band begins 2.70 eV above that.", "The rest of the states lies in shells that aren't named, such as most elements' outer s, or in no orbital, as between the atoms. At the conduction-band bottom it is so large that the named shells are a poor description. Most metals' empty p shells aren't projected on, so their neighbours' counts and shares take in part of that weight."]}, "run_times": {"this_property": ["Our DFT code, r²SCAN+rVV10 single point with density of states (46 atoms, 48 k-points, 405-point k-mesh for the density of states): 61 s on 16 vCPUs (AMD EPYC)."]}}